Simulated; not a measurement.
{"formula": "LuHfH4", "space_group": "P4/mmm", "property": "relaxed structure and formation energy", "method": {"name": "r²SCAN", "program": "dft", "known_error": "On compounds other than oxides and halides in our tests, it missed measured formation enthalpies by 0.06 eV per atom and volumes by 1.6% on average. Its competing phases and elements may have used any of our builds. Put on one zero, their energies agreed within 0.13 meV per atom in nine of ten, but about one magnetic run in fifty ended in another state."}, "notes": ["A learned potential took the relaxation's first steps, and DFT finished it. No distortion of lower symmetry was looked for, except any that an order of spins or orbitals brings, so the crystal may be unstable against one.", "The values with spin–orbit coupling rest on a further run, with no atom moved. All the others leave it out.", "The hull is built from a list of measured and predicted phases of these elements, in the same method. Most of those were relaxed by a learned potential and then loosely by DFT, which in a few left the potential's cell as it was.", "In our tests the cohesive energies of 22 transition metals missed by 0.4 eV per atom on average, and a compound carries its elements' errors in proportion.", "The states at the Fermi level are averaged over about 0.1 eV.", "The formation energy leaves out zero-point energy, which matters with so much hydrogen.", "The formation energy is relative to hcp Lu (ferromagnetic in r²SCAN, unlike the real metal; the moments lower that metal by about 25 meV per Lu atom), hcp Hf and H₂ molecules.", "Our list of phases has no other structure of this formula, so none was compared."], "values": {"formation_energy_eV_per_atom": -0.657, "energy_above_hull_meV_per_atom": 0, "cohesive_energy_eV_per_atom": 4.0, "band_gap_eV": 0.0, "states_at_fermi_level_per_eV_per_atom": 0.12, "unenhanced_sommerfeld_coefficient_mJ_per_K2_per_mol_of_atoms": 0.29, "density_g_per_cm3": 10.54, "volume_Å3_per_atom": 9.39, "magnetic_order": "none", "formation_energy_with_spin_orbit_eV_per_atom": -0.658, "band_gap_with_spin_orbit_eV": 0.0, "states_at_fermi_level_with_spin_orbit_per_eV_per_atom": 0.12, "dimensions_of_bonding": 3, "is_polar": false, "nearest_neighbours_Å": {"Hf–H": 2.04, "Lu–H": 2.14}, "neighbours": {"Lu": "8 H at 2.14 Å, 4 Lu at 3.39 Å and 8 Hf at 3.43 Å [LuH₈ cube]", "Hf": "8 H at 2.04 Å, 4 Hf at 3.39 Å and 8 Lu at 3.43 Å [HfH₈ cube]", "H": "2 Hf at 2.04 Å and 2 Lu at 2.14 Å"}, "lowest_mixture_of_other_formulas": [{"formula": "HfH2", "space_group": "I4/mmm", "share_of_atoms": 0.5, "formation_energy_eV_per_atom": -0.534, "structure_is_from": "the Materials Project"}, {"formula": "LuH2", "space_group": "Fm-3m", "share_of_atoms": 0.5, "formation_energy_eV_per_atom": -0.758, "structure_is_from": "the Materials Project"}], "energy_above_that_mixture_meV_per_atom": -11}, "structure": {"cell": {"a": 3.386, "c": 4.913}, "sites": [["Lu", "1a", 0, 0, 0], ["Hf", "1d", 0.5, 0.5, 0.5], ["H", "4i", 0, 0.5, 0.2666]], "relaxed_in": "r²SCAN", "before_relaxation": {"source": "a calculated one, made by putting other elements into a structure from the Materials Project or the Crystallography Open Database and relaxing it with the learned potential PET-OMat", "space_group": "P4/mmm", "cell": {"a": 3.427, "c": 4.871}, "sites": [["Lu", "1a", 0, 0, 0], ["Hf", "1d", 0.5, 0.5, 0.5], ["H", "4i", 0, 0.5, 0.267]]}}, "notes_on_the_results": {"notes": ["Through its 8 H, Lu shares edges with 4 Lu and 8 Hf. Through its 8 H, Hf shares edges with 8 Lu and 4 Hf.", "The relaxed crystal is itself among the listed phases, one from our own calculations.", "No lower state came from starting with parallel spins."]}, "run_times": {"relaxation_and_ground_state": ["r²SCAN single point, 5 runs (6 atoms): from 3 s (150 k-points, spin-polarised) to 4 s (576 k-points, spin-polarised, light settings) on 4 vCPUs (AMD EPYC), summing to 19 s.", "r²SCAN relaxation (6 atoms, 640 k-points, 7 steps): 5 s on 4 vCPUs (AMD EPYC).", "r²SCAN single point with band energies (6 atoms, 768 k-points, bands at 333 k-points): 5 s on 4 vCPUs (AMD EPYC).", "r²SCAN single point with density of states (6 atoms, 432 k-points, 3,456-point k-mesh for the density of states): 7 s on 4 vCPUs (AMD EPYC).", "r²SCAN+SOC single point with density of states (6 atoms, 432 k-points, 3,456-point k-mesh for the density of states): 7 s on 16 vCPUs (AMD EPYC).", "Together these used 4.3 vCPU-minutes."]}}